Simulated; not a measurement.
{"formula": "CuF2", "space_group": "Pnma", "property": "magnetic ground state among collinear orders", "method": {"name": "r²SCAN+U (U = 3 eV on Cu)", "program": "dft", "known_error": "It can choose the wrong order, or give one to a crystal that really has none, and on three antiferromagnets of divalent Cu in our tests, r²SCAN with a U made the strongest coupling 1.3 to 1.9 times the measured one. Its competing phases and elements may have used any of our builds. Put on one zero, their energies agreed within 0.13 meV per atom in nine of ten, but about one magnetic run in fifty ended in another state."}, "notes": ["The moments are spins alone, and a site's is that within a sphere whose radius is about 0.4 of its atom's shortest bond.", "In our tests on five chlorides and bromides, the gap in r²SCAN with a U was up to 1.5 eV too narrow. We have tested no fluoride, whose gap may be several eV too narrow."], "caution": "Some of these results are doubtful; see the notes after them.", "structure": {"cell": {"a": 9.432, "b": 3.283, "c": 4.54}, "sites": [["Cu", "4c", 0.1317, 0.25, 0.0718], ["F", "4c", 0.2603, 0.25, 0.3847], ["F", "4c", 0.49, 0.25, 0.7233]], "relaxed_in": "r²SCAN+U (U = 3 eV on Cu)", "starting_structure": "a calculated one from the Open Quantum Materials Database"}, "values": {"magnetic_order": "antiferromagnetic", "kind_of_order_is_decided_in_this_method": true, "net_moment_μB_per_formula_unit": 0.0, "site_moments_μB": {"Cu": [0.8, -0.8]}, "list_of_orders": [{"order": "spins opposed in none of the Cu–Cu pairs at 3.04 Å, all at 3.58 Å and all at 4.98 Å", "energy_meV_per_magnetic_atom": -4.3}, {"order": "the ground state's order (spins opposed in all of the Cu–Cu pairs at 3.04 Å, all at 3.58 Å and none at 4.98 Å)", "energy_meV_per_magnetic_atom": -4.3}, {"order": "spins opposed in half of the Cu–Cu pairs at 3.04 Å, half at 3.58 Å and none at 4.98 Å", "energy_meV_per_magnetic_atom": -2.8}, {"order": "spins opposed in half of the Cu–Cu pairs at 3.04 Å, half at 3.58 Å and half at 4.98 Å", "energy_meV_per_magnetic_atom": -2.8}, {"order": "parallel spins", "energy_meV_per_magnetic_atom": 0}]}, "ground_state": {"method": "r²SCAN+U", "program": "dft", "energy_above_hull_meV_per_atom": 54}, "notes_on_the_results": {"notes": ["By their coarse meshes of k-points, the list's energies can be several meV off.", "The crystal lies 54 meV per atom above another structure of this formula, a measured one (COD 1533167) in space group P2_1/c.", "Spins are opposed in all of the Cu–Cu pairs at 3.05 Å and in none at 3.28 Å. The spins form alternating (100) layers, 2.2 to 2.5 Å apart.", "This is the lowest state found from 14 collinear starts. The list's distances and energies, per Cu, are from rougher runs with fewer k-points, on the structure relaxed from parallel spins. With the two compared states relaxed and with the full k-points, this state lies 4.4 meV per Cu below parallel spins. The list leaves out further states, from −2.8 up.", "The electrons with a U may settle in several states, and this is the lowest that a search found in this cell."]}}